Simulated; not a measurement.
{"formula": "SrSn2Se4", "space_group": "Fdd2", "property": "relaxed structure and ground state", "method": {"name": "B3LYP", "program": "dft", "in_general": "The crystal is relaxed with density functional theory in a plane-wave PAW code, using B3LYP, a hybrid functional that was fitted to molecules, with a fifth of exact exchange, with spin. DFT starts from a learned potential's guess (PET-MAD or PET-OMat) where that lies near the starting structure, and from the starting structure too where the guess goes far. A few collinear magnetic orders are tried wherever a moment survives, and the relaxation keeps the starting symmetry unless such an order lowers it. All this is at 0 K, for perfectly ordered crystals, without zero-point energy, spin–orbit coupling, a Hubbard U or long-range dispersion forces. Here r²SCAN relaxes each crystal first and searches its magnetic orders. B3LYP then relaxes it again on a coarser k-mesh, and its energy is corrected to the usual mesh by the change that r²SCAN shows between the two. In HSE06, where we tested it, that leaves an error of about 2 meV per atom in an insulator, and up to 20 in a metal. Where both functionals give a crystal no moments and a gap of over 0.15 eV, and r²SCAN shows that the coarser mesh displaces its structure, that is corrected in the same way."}, "values": {"volume_Å3_per_atom": 34.96, "density_g_per_cm3": 4.35, "formation_energy_eV_per_atom": -0.942, "band_gap_eV": 2.64, "least_direct_gap_eV": 2.67, "magnetic_order": "none"}, "structure": {"cell": {"a": 22.401, "b": 21.592, "c": 16.193}, "sites": [["Sr", "8a", 0, 0, 0], ["Sr", "8a", 0, 0, 0.4869], ["Sr", "16b", 0.0131, 0.2388, 1.0262], ["Sn", "16b", 0.0652, 0.1142, 0.214], ["Sn", "16b", 0.0697, 0.3657, 0.3094], ["Sn", "16b", 0.0972, 0.3775, 0.8092], ["Sn", "16b", 0.1209, 0.1267, 0.7776], ["Se", "16b", 0.0216, 0.3863, 0.6138], ["Se", "16b", 0.039, 0.1233, 0.8906], ["Se", "16b", 0.0224, 0.1203, 0.3603], ["Se", "16b", 0.0258, 0.3774, 0.0908], ["Se", "16b", 0.1162, 0.2193, 0.678], ["Se", "16b", 0.1203, 0.0357, 0.676], ["Se", "16b", 0.126, 0.2086, 0.1597], ["Se", "16b", 0.1384, 0.0274, 0.1752]], "relaxed_in": "B3LYP", "starting_structure": "a measured one from the Crystallography Open Database", "before_relaxation": {"space_group": "Fdd2", "cell": {"a": 21.892, "b": 21.893, "c": 13.547}, "sites": [["Sr", "8a", 0, 0, 0], ["Sr", "8a", 0, 0, 0.4948], ["Sr", "16b", 0.0018, 0.2473, 0.9958], ["Sn", "16b", 0.0683, 0.1254, 0.2067], ["Sn", "16b", 0.0741, 0.3748, 0.2785], ["Sn", "16b", 0.1127, 0.3761, 0.7489], ["Sn", "16b", 0.114, 0.1246, 0.7488], ["Se", "16b", 0.0317, 0.3755, 0.6107], ["Se", "16b", 0.0337, 0.1231, 0.8794], ["Se", "16b", 0.0359, 0.127, 0.3844], ["Se", "16b", 0.0369, 0.3743, 0.0979], ["Se", "16b", 0.1205, 0.2153, 0.6332], ["Se", "16b", 0.121, 0.0355, 0.6299], ["Se", "16b", 0.1222, 0.2156, 0.1301], ["Se", "16b", 0.1227, 0.034, 0.1329]]}}, "measured": ["The calculation began from the structure of COD 4000406 (Assoud et al., Chemistry of Materials, 2004, doi:10.1021/cm0499242)."], "notes_on_the_results": {"notes": ["Relaxed SrSn₂Se₄: space group Fdd2, 56 atoms in the primitive cell, 34.96 Å³ per atom, 4.35 g/cm³", "Neighbours: Sr1 and Sr2 have 6 Se at 3.11 to 3.35 Å. Sr3 has 7 Se (6 at 3.15 to 3.39 and 1 at 3.90 Å) [1 more Se at 4.13 Å]. Sn1 and Sn4 have 4 Se at 2.53 to 2.61 Å [SnSe₄ tetrahedron, angles 99 to 120°]. Sn2 and Sn3 have 3 Se at 2.78 to 2.88 Å [SnSe₃ trigonal pyramid]. Se1 and Se4 have 1 Sn at 2.53 Å and 2 Sr at 3.11 to 3.19 Å. Se2 and Se7 have 2 Sn at 2.59 to 2.85 Å (82 to 107° apart) and 2 Sr at 3.26 to 3.39 Å. Se3, Se6 and Se8 have 2 Sn at 2.56 to 2.84 Å (83 to 95° apart) and 1 Sr at 3.24 to 3.35 Å. Se5 has 2 Sn at 2.57 and 2.88 Å (83° apart) and 2 Sr at 3.21 and 3.90 Å. The shortest Sn–Sn distance is 3.60 Å and Sr–Sn 3.95 Å.", "DFT ends in this structure both from the starting structure and from a learned potential's guess. Those two relaxations were in r²SCAN, from whose result B3LYP went on.", "Formation energy: −0.942 eV per atom, from fcc Sr (space group Fm-3m), grey Sn (space group Fd-3m) and trigonal Se (space group P3_121).", "Magnetism: no moments.", "r²SCAN had relaxed the crystal to 31.23 Å³ per atom.", "Band gap (B3LYP): 2.64 eV, indirect, from a point near k = (0.11, 0.11, 0.89) to a point near k = (0, 0, 0.22). At their nearest, the two edges' k-points lie 0.26 Å⁻¹ apart. The least direct gap is 2.67 eV, at a point near k = (0, 0, 0.22). On this structure r²SCAN's gap is 1.80 eV, and its least direct gap is 1.83 eV. Here k is in the reciprocal axes of the conventional cell."]}, "run_times": {"this_calculation": ["The learned potential PET-MAD, first guess at the structure, which DFT may not use (56 atoms): 29 s on 4 vCPUs (AMD EPYC).", "r²SCAN single point, 4 runs (56 atoms): from 37 s to 1.7 min (both of those: 2×2×2 k-mesh, spin-polarised) on 16 vCPUs (AMD EPYC), summing to 4.6 min.", "r²SCAN single point (56 atoms, 2 k-points): 24 s on 4 vCPUs (AMD EPYC).", "r²SCAN relaxation, 3 runs (56 atoms, 2×2×2 k-mesh): from 22 s (2 steps) to 2.1 min (9 steps) on 16 vCPUs, summing to 4.2 min.", "B3LYP relaxation (56 atoms, 2 k-points, 10 steps): 4.8 min on 32 vCPUs (AMD EPYC).", "r²SCAN single point with band energies, 3 runs (56 atoms, 9 k-points): from 1.9 min (bands at 18 k-points) to 2.2 min (bands at 32 k-points) on 16 vCPUs (AMD EPYC), summing to 6.1 min.", "B3LYP single point with band energies (56 atoms, 4 k-points, bands at 2 k-points): 5.2 min on 32 vCPUs (AMD EPYC).", "Together these used 9.4 vCPU-hours."]}}